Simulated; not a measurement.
{"formula": "YCrTeO6", "space_group": "P-31c", "property": "quasiparticle band gap", "method": {"name": "G₀W₀ from r²SCAN, without phonons or spin–orbit coupling, but for the values that name the coupling", "program": "VASP 6.6.1", "known_error": "In our tests on 16 magnetic insulators of 3d metals, G₀W₀ from r²SCAN missed the measured gap, mostly an optical one, by 0.35 eV on average and by 1.1 at worst, and was usually too narrow."}, "notes": ["The d orbitals of Cr are filled as in the ground state, but neither r²SCAN nor G₀W₀ has a U.", "Whether the gap is direct is judged in the zone of the magnetic cell, which is twice as large as the crystal's primitive cell and folds its bands.", "Excitations within a partly filled d shell can absorb light far below this gap.", "VASP gives the quasiparticle levels, in the ground state's magnetic order, and our own scripts extrapolate them in k-points and basis and interpolate them between k-points.", "The remaining notes are on the crystal's structure and ground state.", "r²SCAN+U can choose the wrong magnetic order, or give one to a crystal that really has none."], "caution": "The crystal's structure or ground state is in some doubt; see the notes after the results.", "structure": {"cell": {"a": 5.121, "c": 9.728}, "sites": [["Y", "2b", 0, 0, 0], ["Cr", "2c", "1/3", "2/3", 0.25], ["Te", "2d", "2/3", "1/3", 0.25], ["O", "12i", 0.009, 0.3655, 0.6403]], "relaxed_in": "r²SCAN+U (U = 1 eV on Cr)", "starting_structure": "a calculated one from the Materials Project"}, "values": {"band_gap_eV": 4.2, "gap_type": "indirect, but nearly direct", "least_direct_gap_eV": 4.29, "numerical_error_eV": 0.22, "band_gap_with_spin_orbit_eV": 4.19, "band_gap_in_r²SCAN_eV": 2.79, "quasiparticle_weight_at_valence_top": 0.73, "quasiparticle_weight_at_conduction_bottom": 0.8}, "ground_state": {"method": "r²SCAN+U", "program": "our DFT code", "energy_above_hull_meV_per_atom": 0, "band_gap_eV": 3.23, "band_gap_with_spin_orbit_eV": 3.24, "magnetic_order": "antiferromagnetic"}, "notes_on_the_results": {"notes": ["By their charge within the atoms' spheres, the states at the top are 63% Cr d and 25% O p, and those at the bottom 28% O p, 20% Te s and 13% Cr d. At the k-points that were calculated, the lowest empty level with 35% or more of its charge in d orbitals lies 0.48 eV above the bottom. It has 36% in them, with most on Cr. In r²SCAN that margin is 0.36 eV. The bands are mixed, so counting d levels from another share moves G₀W₀'s margin, to 0.80 eV from 50%. In these runs r²SCAN's own gap is 2.79 eV. The electrons' permittivity ε∞, in the RPA on r²SCAN's orbitals, is 3.8 on the finest mesh. The quasiparticles' weights Z are 0.73 at the top and 0.80 at the bottom.", "Convergence: meshes of 8, 12 and 18 k-points, with the screening and the empty bands cut off at 100 eV, put the two edge states 4.27 eV apart. Extrapolating the mesh changes that by +0.02 eV, and extrapolating the basis by −0.09 eV. These steps are numerical, and only their sum is G₀W₀'s gap. The basis's effect was found on a coarse mesh, in the chemical cell with parallel spins, with cutoffs of up to 370 eV, and carried to these states by a fit on their orbitals. The gap's numerical error is about ±0.22 eV, mostly from the basis.", "With spin–orbit coupling and the spins along c, the gap is 4.19 eV and the lowest empty d level lies 0.49 eV above the bottom. The shifts are those of like states in self-consistent r²SCAN+U, at the edges' k-points and others near them in energy. That run has a U of 4 eV, starts from the collinear filling of the d orbitals, and tries no other.", "The remaining notes are on the crystal's structure and ground state.", "Learned potentials relaxed some other structures of this formula and put them higher, and DFT didn't calculate them, so one may still be lower."]}, "run_times": {"this_property": ["Our DFT code, r²SCAN+U single point with band energies (36 atoms, 128 k-points, bands at 8 k-points, spin-polarised): 53 s on 16 vCPUs (AMD EPYC)."]}}